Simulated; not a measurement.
{"formula": "RbCrP2Se4S3", "space_group": "C2", "property": "band gap", "method": {"name": "HSE06, without phonons or spin–orbit coupling", "program": "dft", "known_error": "In our tests on 44 magnetic insulators of 3d metals, HSE06 missed the measured gap, mostly an edge of absorption, by 0.7 eV on average, and was usually too wide."}, "notes": ["Whether the gap is direct is judged in the zone of the magnetic cell, which is twice as large as the crystal's primitive cell and folds its bands.", "HSE06 can open a false gap in a magnetic chalcogenide, pnictide or intermetallic compound of V, Cr, Fe, Co or Ni that is really a metal, or make a real gap far too wide: in one of our tests three times the measured one.", "Excitations within a partly filled d shell can absorb light far below this gap.", "The remaining notes are on the crystal's structure and ground state.", "r²SCAN+rVV10 can choose the wrong magnetic order, or give one to a crystal that really has none."], "values": {"band_gap_eV": 2.68, "gap_type": "indirect, but nearly direct", "least_direct_gap_eV": 2.69}, "structure": {"cell": {"a": 8.738, "b": 9.989, "c": 6.547, "beta": 98.8}, "sites": [["Rb", "2a", 0, 0, 0], ["Cr", "2b", 0, 0.5407, 0.5], ["P", "4c", 0.2009, 0.1899, 0.5758], ["Se", "4c", 0.1454, 0.3668, 0.7441], ["Se", "4c", 0.184, 0.7141, 0.6947], ["S", "2b", 0, 0.0648, 0.5], ["S", "4c", 0.1611, 0.5641, 0.2352]], "relaxed_in": "r²SCAN+rVV10", "starting_structure": "a calculated one from the Open Quantum Materials Database"}, "ground_state": {"method": "r²SCAN+rVV10", "program": "dft", "energy_above_hull_meV_per_atom": 1, "band_gap_eV": 1.95, "magnetic_order": "antiferromagnetic"}, "run_times": {"this_property": ["HSE06 single point with band energies (22 atoms, 16 k-points, bands at 5 k-points, spin-polarised): 95 s on 32 vCPUs (Intel Xeon)."]}}